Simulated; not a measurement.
{"formula": "La2Zr3Si4", "space_group": "P2_1/c", "property": "relaxed structure and formation energy", "method": {"name": "r²SCAN", "program": "dft", "known_error": "On alloys and other crystals with few anions or none in our tests, it missed measured formation enthalpies by 0.05 eV per atom and volumes by 1.5% on average. Its competing phases and elements may have used any of our builds. Put on one zero, their energies agreed within 0.13 meV per atom in nine of ten, but about one magnetic run in fifty ended in another state."}, "notes": ["A learned potential took the relaxation's first steps, and DFT finished it. No distortion of lower symmetry was looked for, except any that an order of spins or orbitals brings, so the crystal may be unstable against one.", "The hull is built from a list of measured and predicted phases of these elements, in the same method. Most of those were relaxed by a learned potential and then loosely by DFT, which in a few left the potential's cell as it was.", "In our tests the cohesive energies of 22 transition metals missed by 0.4 eV per atom on average, and a compound carries its elements' errors in proportion.", "The states at the Fermi level are averaged over about 0.1 eV.", "A label such as Zr1 counts that element's sites, in the structure's order.", "Our list of phases has no other structure of this formula, so none was compared."], "caution": "Some of these results are doubtful; see the notes after them.", "structure": {"cell": {"a": 7.506, "b": 7.521, "c": 7.305, "beta": 108.26}, "sites": [["La", "4e", 0.3122, 0.1677, 0.4282], ["Zr", "2a", 0, 0, 0], ["Zr", "4e", 0.2426, 0.6762, 0.2485], ["Si", "4e", 0.0034, 0.1228, 0.6288], ["Si", "4e", 0.4143, 0.5375, 0.6206]], "relaxed_in": "r²SCAN", "before_relaxation": {"source": "a guess, made by putting other elements into a known structure and scaling its cell", "space_group": "P2_1/c", "cell": {"a": 7.496, "b": 7.499, "c": 7.344, "beta": 109.15}, "sites": [["La", "4e", 0.3134, 0.1686, 0.4342], ["Zr", "2a", 0, 0, 0], ["Zr", "4e", 0.244, 0.6706, 0.2487], ["Si", "4e", 0.0058, 0.133, 0.6369], ["Si", "4e", 0.4106, 0.5405, 0.6329]]}}, "values": {"formation_energy_eV_per_atom": -0.86, "energy_above_hull_meV_per_atom": 21, "cohesive_energy_eV_per_atom": 5.7, "band_gap_eV": 0.0, "states_at_fermi_level_per_eV_per_atom": 0.67, "unenhanced_sommerfeld_coefficient_mJ_per_K2_per_mol_of_atoms": 1.59, "density_g_per_cm3": 5.63, "volume_Å3_per_atom": 21.76, "magnetic_order": "ferromagnetic", "kind_of_order_is_decided_in_this_method": false, "net_moment_μB_per_formula_unit": 0.56, "dimensions_of_bonding": 3, "is_polar": false, "nearest_neighbours_Å": {"Si–Si": 2.55, "Zr–Si": 2.75, "La–Si": 3.02}, "neighbours": {"La": "7 Si at 3.02 to 3.43 Å, 8 Zr at 3.50 to 4.02 Å and 3 La (1 at 3.68 and 2 at 3.86 Å)", "Zr1": "6 Si (2 at 2.87, 2 at 2.97 and 2 at 2.99 Å), 4 Zr (2 at 3.24 and 2 at 3.25 Å) and 4 La (2 at 3.50 and 2 at 3.57 Å)", "Zr2": "6 Si at 2.75 to 2.93 Å, 2 Zr at 3.24 and 3.25 Å and 6 La at 3.63 to 4.02 Å [2 more Zr at 3.82 Å]", "Si1": "1 Si at 2.63 Å, 5 Zr at 2.75 to 2.99 Å and 3 La (1 at 3.08, 1 at 3.12 and 1 at 3.15 Å)", "Si2": "1 Si at 2.55 Å, 4 Zr (2 at 2.82, 1 at 2.93 and 1 at 2.97 Å) and 4 La at 3.02 to 3.43 Å"}, "lowest_mixture_of_other_formulas": [{"formula": "La4Si3", "space_group": "I-43d", "share_of_atoms": 0.389, "formation_energy_eV_per_atom": -0.762, "structure_is_by_analogy": true}, {"formula": "ZrSi", "space_group": "Cmcm", "share_of_atoms": 0.333, "formation_energy_eV_per_atom": -0.98, "structure_is_from": "the Materials Project"}, {"formula": "Zr3Si2", "space_group": "P4/mbm", "share_of_atoms": 0.278, "formation_energy_eV_per_atom": -0.928, "structure_is_from": "the Materials Project"}], "energy_above_that_mixture_meV_per_atom": 21}, "notes_on_the_results": {"notes": ["The formation energy is relative to double hcp La, ω-Zr (lower in r²SCAN than its usual form) and diamond Si.", "The magnetic order is undecided, since the lowest states are too close to rank with confidence. DFT often gives a metal weak moments that the real one lacks, so this one's may not be real."]}, "run_times": {"relaxation_and_ground_state": ["The learned potential PET-MAD, first guess at the structure, which DFT may not use (18 atoms): 18 s on 4 vCPUs (AMD EPYC).", "r²SCAN single point (18 atoms, 24 k-points, spin-polarised): 23 s on 4 vCPUs (AMD EPYC).", "r²SCAN single point, 15 runs: from 9 s (18 atoms, 126 k-points, light settings) to 4.8 min (36 atoms, 64 k-points, spin-polarised, light settings) on 16 vCPUs (AMD EPYC), summing to 22 min.", "r²SCAN relaxation (18 atoms, 5×5×5 k-mesh, spin-polarised, 6 steps): 1.7 min on 16 vCPUs (AMD EPYC).", "r²SCAN single point with band energies (18 atoms, 240 k-points, bands at 201 k-points, spin-polarised): 2.0 min on 16 vCPUs (AMD EPYC).", "Together these used 6.8 vCPU-hours."]}}